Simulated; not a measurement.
{"formula": "La2PtSn", "space_group": "Amm2", "property": "plasma frequency and Fermi velocity", "method": {"name": "r²SCAN", "program": "The DFT code and BoltzTraP2 26.3.1", "known_error": "In our tests on 28 metals, its plasma frequencies missed the measured ones by 13% in the median and were mostly too high, most of all in the magnets Fe and FeSn, at 1.7 and 2.6 times the measured."}, "notes": ["BoltzTraP2 interpolated the bands from 288 irreducible k-points. The sums over the Fermi surface are at 300 K, without spin–orbit coupling. The plasma frequency is Drude's, unscreened. All electrons are taken to have one mean free path λ, which isn't calculated. Correlations that make electrons heavier are left out."], "values": {"plasma_frequency_eV": 2.64, "rms_fermi_velocity_1e5_m_per_s": 4.43, "resistivity_times_mean_free_path_1e-16_ohm_m2": 34.0, "lowest_plasma_frequency_eV": 1.5, "highest_plasma_frequency_eV": 3.42, "resistivity_times_mean_free_path_along_best_axis_1e-16_ohm_m2": 21.9, "resistivity_times_mean_free_path_along_worst_axis_1e-16_ohm_m2": 89.2}, "structure": {"cell": {"a": 4.476, "b": 4.382, "c": 11.796}, "sites": [["La", "2a", 0, 0, 0], ["La", "2b", 0.5, 0, 0.284], ["Pt", "2a", 0, 0, 0.7406], ["Sn", "2b", 0.5, 0, 0.5744]], "relaxed_in": "r²SCAN", "starting_structure": "a calculated one from the Open Quantum Materials Database"}, "ground_state": {"method": "r²SCAN", "program": "dft", "energy_above_hull_meV_per_atom": 67, "magnetic_order": "none"}, "notes_on_the_results": {"notes": ["The plasma frequency is 3.42 eV along b, 2.64 along a and 1.50 along c, with a root mean square of 2.64. On their own k-mesh, these sums have 0.39 states per eV and atom at the Fermi level.", "The resistivity times λ is 21.9 × 10⁻¹⁶ Ω m² along b, 31.9 along a and 89.2 along c, with a harmonic mean of 34.0."]}, "run_times": {"this_property": ["r²SCAN single point with band energies, 3 runs (4 atoms, 420 k-points): from 21 s (bands at 132 k-points) to 46 s (bands at 320 k-points) on 4 vCPUs (Intel Xeon), summing to 92 s.", "BoltzTraP2, band interpolation and Boltzmann transport, 2 runs (4 atoms, 5 bands): 4 s (132 irreducible k-points) and 4 s (288 irreducible k-points) on 4 vCPUs (Intel Xeon).", "Together these used 6.7 vCPU-minutes."]}}